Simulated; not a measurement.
{"formula": "Er(OH)3", "space_group": "P6_3/m", "property": "orbital make-up of the electronic states", "method": {"name": "r²SCAN, with Löwdin's projections of the states", "program": "our DFT code", "known_error": "In our tests on 61 crystals, our DFT code and VASP agreed within 0.05 eV on a centre and 1 point on a share nine times in ten, but another choice of orbitals often changes a share by 10 to 60% of itself, and typically moves a centre by 0.1 eV, or by 0.3 for an early metal's d and 0.7 for a metal's p."}, "notes": ["Our DFT code projects the states on free atoms' orbitals, made orthogonal by Löwdin's method, and our own script averages over energy, so counts and shares are approximate.", "A shell's centre is the mean energy of the middle 80% of its filled states, over all its element's atoms, and its marks are the means around their 10% and 90% points. Its count includes its share of the bonds, so a formally empty shell has one too.", "What a shell has below the lowest energy that is counted, as in the 2s bands of N, O and F, is left out, so its count can be short.", "Energies are from the valence-band top, and states are counted down to −12 eV. A shell may have gaps between its marks, so its centre is a mean and needn't be a level. Weight in a distant band can pull a mark far out, and the centre too.", "The shares of the highest filled and the lowest empty state are means over any states that are degenerate with them. Those within 0.3 eV can differ, since a flatter band nearby can outweigh that state.", "The d shell of Er is wide enough to take in part of the neighbours' states, so its weight in the filled states can be too high.", "The remaining notes are on the crystal's structure and ground state.", "Er is calculated as trivalent, with its 4f electrons held in the core, so their moment and levels are left out. Its PAW file is pslibrary's, regenerated with an added f projector that was set by agreement with VASP.", "The gap in r²SCAN is usually too narrow, but the 4f levels that are left out, above all Pr's and Tb's, can really lie inside a wide gap, and make the real one narrower still."], "caution": "Some of these results are doubtful; see the notes after them.", "values": {"filled_shells": {"Er 5d": {"electrons_per_atom": 1.2, "centre_eV": -2.98, "lower_mark_eV": -6.0, "upper_mark_eV": -1.2}, "O 2p": {"electrons_per_atom": 5.0, "centre_eV": -2.62, "lower_mark_eV": -5.8, "upper_mark_eV": -0.8}, "H 1s": {"electrons_per_atom": 0.3, "centre_eV": -5.42, "lower_mark_eV": -6.2, "upper_mark_eV": -3.7}}, "shares_within_0.3_eV_of_the_valence_band_top_percent": {"O 2p": 98, "the rest": 2}, "shares_within_0.3_eV_of_the_conduction_band_bottom_percent": {"H 1s": 42, "O 2p": 14, "the rest": 44}, "shares_of_the_highest_filled_state_percent": {"O 2p": 99, "the rest": 1}, "shares_of_the_lowest_empty_state_percent": {"H 1s": 42, "O 2p": 11, "the rest": 47}}, "structure": {"cell": {"a": 6.216, "c": 3.474}, "sites": [["Er", "2c", "1/3", "2/3", 0.25], ["O", "6h", 0.3968, 0.0848, 0.25], ["H", "6h", 0.277, 0.1397, 0.25]], "relaxed_in": "r²SCAN", "starting_structure": "a measured one from the Crystallography Open Database"}, "ground_state": {"method": "r²SCAN", "program": "our DFT code", "energy_above_hull_meV_per_atom": 0, "magnetic_order_without_4f_moments": "none"}, "notes_on_the_results": {"notes": ["The rest of the states lies in shells that aren't named, such as most elements' outer s, or in no orbital, as between the atoms. At the conduction-band bottom it is so large that the named shells are a poor description. Most metals' empty p shells aren't projected on, so their neighbours' counts and shares take in part of that weight.", "The remaining notes are on the crystal's structure and ground state.", "Learned potentials relaxed some other structures of this formula and put them higher, and DFT didn't calculate them, so one may still be lower."]}, "run_times": {"this_property": ["Our DFT code, r²SCAN single point with density of states (14 atoms, 175 k-points, 1,936-point k-mesh for the density of states): 7 s on 16 vCPUs (AMD EPYC)."]}}